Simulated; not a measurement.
{"formula": "LaAu4Ge", "space_group": "Cmcm", "property": "Mössbauer parameters", "of": {"nucleus": "197Au"}, "method": {"name": "r²SCAN", "program": "dft", "known_error": "Those of linear gold(I) were 11 to 38% too small, and those of square-planar gold(III) up to 1.9 mm/s off, most of all where the measured one is near zero."}, "notes": ["Spin–orbit coupling is left out, which can move the gradients at and beside Au. In our tests it moved some heavy elements' by next to nothing, and Bi's in Bi₂Se₃ by over half.", "The line was fitted to shifts from −1.47 to +2.45 mm/s, so one outside that range may be further off."], "structure": {"cell": {"a": 4.369, "b": 16.371, "c": 6.948}, "sites": [["La", "4c", 0, 0.3835, 0.25], ["Au", "4a", 0, 0, 0], ["Au", "4c", 0, 0.5687, 0.25], ["Au", "8f", 0, 0.1721, 0.0525], ["Ge", "4c", 0, 0.7374, 0.25]], "relaxed_in": "r²SCAN", "starting_structure": "a calculated one from the Alexandria database"}, "values": {"sites": {"Au1": {"isomer_shift_mm_per_s": null, "quadrupole_splitting_mm_per_s": 2.09, "Vzz_1e21_V_per_m2": 18.0, "asymmetry": 0.77, "Vzz_axis": "at 70° to its shortest bond (to Au)"}, "Au2": {"isomer_shift_mm_per_s": null, "quadrupole_splitting_mm_per_s": -0.7, "Vzz_1e21_V_per_m2": -6.62, "asymmetry": 0.05, "Vzz_axis": "along a"}, "Au3": {"isomer_shift_mm_per_s": null, "quadrupole_splitting_mm_per_s": -2.08, "Vzz_1e21_V_per_m2": -18.8, "asymmetry": 0.52, "Vzz_axis": "along c (towards a neighbouring Au)"}}}, "ground_state": {"method": "r²SCAN", "program": "dft", "energy_above_hull_meV_per_atom": 96, "magnetic_order": "none"}, "notes_on_the_results": {"notes": ["The parameters are for atoms at rest. Velocities are for the γ ray of 77.3 keV. The splitting has the sign of eQVzz, for the ground level's tabulated quadrupole moment Q of +547 mb (Stone, IAEA, INDC(NDS)-0833, 2021). A site's number counts its element's sites in the structure's order.", "At Au1 the isomer shift comes out as +2.57 mm/s.", "At Au2 the isomer shift comes out as +1.96 mm/s.", "At Au3 the isomer shift comes out as +3.14 mm/s.", "By Löwdin's projections in the DFT code, Au1's d orbitals hold 9.71 electrons, and dxy + dx²−y² − (dxz + dyz)/2 − dz² is 0.00, with z along the axis of Vzz; Au2's d orbitals hold 9.69 electrons, and dxy + dx²−y² − (dxz + dyz)/2 − dz² is −0.04, with z along the axis of Vzz; Au3's d orbitals hold 9.62 electrons, and dxy + dx²−y² − (dxz + dyz)/2 − dz² is +0.05, with z along the axis of Vzz. These counts move charge from anions to cations, so they compare only between sites with like neighbours, and to about 0.03 electron. A positive imbalance makes Vzz more positive, but uneven p orbitals, which aren't counted, often outweigh it.", "The isomer shift is against a source in Pt, from the density at the nucleus by a straight line that is fitted to the measured shifts of 12 sites. It misses those by nearly a fifth of their range, so the shift isn't given as a value."]}, "run_times": {"this_property": ["r²SCAN single point with electric field gradients (12 atoms, 756 k-points): 87 s on 4 vCPUs (Intel Xeon).", "r²SCAN single point with electric field gradients on a coarser k-mesh as a check (12 atoms, 360 k-points): 66 s on 4 vCPUs (Intel Xeon).", "r²SCAN single point (12 atoms, 360 k-points): 27 s on 16 vCPUs (Intel Xeon).", "Together these used 17 vCPU-minutes."]}}